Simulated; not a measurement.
{"material": "amorphous Hf₇₆Zr₁₈Y₆ oxide", "family": "amorphous high-κ oxides", "design": {"base": "Hf", "second": "Zr", "second_percent": 18, "third": "Y", "third_percent": 6, "fourth": null, "fourth_percent": 0, "nitrogen": 0}, "nominal_atomic_percent": {"Hf": 25.59, "O": 66.33, "Y": 2.02, "Zr": 6.06}, "method": "One cell of this glass, which learned potentials quenched from the melt and DFT then relaxed. One cell's values scatter about the glass's. Springs kept the hot anions from pairing. So fast a quench leaves more disorder than a real glass has, and the composition may really crystallise or unmix. VASP then calculated the cells in r²SCAN+rVV10 at one k-point, without spin. A cell counts as relaxed if no force is over 0.15 eV/Å. A learned potential proposes how the ions follow a strain or a field, and directions in which it slides are pinned. That can leave one cell's modulus a fifth too high. The moduli are Voigt's averages, an upper bound. Neighbours are counted within 1.32 times the cation's usual distance to its three nearest anions, and their means are over the cations. The mean bond length averages each kind of bond's median. The formation energy is from the elements' crystals and molecules, whose runs had their own cutoff and k-meshes, with no correction. The electrons' responses are plain r²SCAN's. The spectrum is of independent electrons on a finer mesh, with the empty bands raised by HSE06's shift. Tauc's line is fitted where α is 30,000 to 200,000 per cm, and no gap is given where it ends well below the cells' lowest transitions. The index is at 633 nm, from ε∞ in a finite field, with that spectrum's dispersion.", "check_against_measurements": {"summary": "Against measurements on dense films and bulk glasses of oxides and oxynitrides, this method's mean error, and its root-mean-square error in a change, were: density 1% low and 5% (45 cases); Young's modulus 18% low and 21% (29 cases); index 1% high and 3% (34 cases); dielectric constant κ 3% low and 37% (76 cases); Tauc gap 13% low and 23% (31 cases, and 1 with no value). Over amorphous materials of all sorts, they were 1% high and 2% for 50 bond lengths, and 1% high and 13% for 53 coordination numbers. No formation energy or thermal conductivity was compared.", "properties": {"density": {"bar": "met", "least_change_taken_as_resolved": "12%"}, "Young's modulus": {"bar": "missed, with an error in a change of 21% (23% among films), against a bar of 11% and 64% for predicting no change", "least_change_taken_as_resolved": "26%"}, "refractive index": {"bar": "missed, with an error in a change of 4.1% among films, against a bar of 3.5% and 19% for predicting no change", "least_change_taken_as_resolved": "7%"}, "dielectric constant κ": {"bar": "missed, with an error in a change of 37% (45% among films), against a bar of 15% and 90% for predicting no change", "least_change_taken_as_resolved": "57%"}, "Tauc gap": {"bar": "missed, with an error in a change of 23%, against a bar of 9% and 39% for predicting no change", "least_change_taken_as_resolved": "26%"}, "mean bond length": {"bar": "missed, with an error in a change of 2.7% among films, against a bar of 2% and 22% for predicting no change", "least_change_taken_as_resolved": "4%"}, "mean coordination number": {"bar": "missed, with an error in a change of 13% (15% among films), against a bar of 10% and 69% for predicting no change", "least_change_taken_as_resolved": "17%"}}}, "atoms_in_the_cell": {"Hf": 25, "O": 65, "Y": 2, "Zr": 6}, "density_g_per_cm3": 8.297, "youngs_modulus_gpa": 129.812, "mean_coordination": 6.121, "mean_bond_length_angstrom": 2.104, "formation_energy_ev_per_atom": -3.707, "bulk_modulus_gpa": 115.039, "shear_modulus_gpa": 49.474, "failures": [], "structure_from_the_learned_potential": {"cubic_cell_side_angstrom": 10.785, "positions_angstrom": {"Hf": [[7.015, 3.492, 3.593], [9.277, 0.55, 3.516], [3.771, 2.275, 0.482], [7.617, 5.406, 6.342], [6.056, 10.062, 7.17], [9.375, 8.036, 1.871], [10.756, 9.265, 9.937], [8.134, 7.468, 8.99], [4.3, 10.301, 9.925], [2.312, 3.857, 3.885], [5.962, 7.676, 0.827], [1.488, 5.068, 7.445], [9.336, 3.681, 8.787], [3.983, 5.379, 1.608], [1.456, 0.547, 4.884], [3.516, 2.404, 6.653], [0.236, 1.732, 1.159], [2.207, 8.02, 1.03], [4.427, 5.881, 5.741], [9.784, 2.764, 5.835], [7.202, 8.418, 4.337], [7.357, 4.507, 0.521], [4.58, 0.769, 3.45], [10.034, 5.158, 3.277], [4.735, 5.314, 9.008]], "O": [[6.003, 9.558, 0.073], [6.696, 8.493, 8.202], [4.523, 6.751, 10.432], [0.407, 0.636, 3.03], [7.365, 0.39, 8.116], [3.621, 5.551, 3.692], [4.0, 9.447, 8.088], [3.571, 3.482, 2.257], [3.061, 10.284, 4.114], [0.914, 6.992, 6.845], [0.991, 5.393, 4.389], [0.364, 8.861, 1.163], [5.845, 5.922, 7.27], [10.207, 6.249, 1.481], [3.326, 6.042, 7.688], [0.735, 2.719, 4.838], [7.243, 6.562, 10.55], [8.016, 7.18, 5.63], [0.451, 3.751, 2.156], [9.976, 7.184, 3.763], [4.865, 0.894, 1.519], [5.553, 9.757, 3.67], [3.025, 4.269, 5.803], [2.949, 1.091, 9.689], [8.564, 5.693, 8.145], [10.488, 4.198, 7.075], [0.788, 5.437, 9.213], [8.033, 2.407, 9.817], [0.844, 10.143, 8.207], [6.611, 2.888, 1.56], [8.797, 9.467, 3.321], [8.442, 2.201, 4.291], [2.105, 3.148, 7.997], [2.11, 0.945, 6.777], [10.055, 1.782, 7.766], [6.126, 4.711, 4.974], [2.138, 1.606, 1.318], [10.128, 0.633, 5.421], [5.462, 7.453, 4.814], [0.301, 2.943, 10.175], [0.077, 0.43, 10.364], [7.932, 3.3, 7.163], [7.449, 9.918, 5.748], [8.929, 4.537, 4.917], [5.401, 1.378, 9.892], [8.365, 4.509, 2.378], [6.384, 4.224, 9.53], [4.207, 7.591, 1.997], [3.142, 1.973, 4.55], [2.088, 5.986, 1.014], [4.764, 3.505, 7.798], [7.355, 7.718, 2.353], [5.111, 1.103, 6.971], [3.072, 7.617, 5.602], [5.879, 1.97, 4.154], [9.239, 4.691, 10.531], [1.62, 8.137, 9.623], [9.022, 1.162, 1.634], [1.94, 8.021, 3.119], [9.615, 8.652, 8.319], [3.831, 4.174, 10.556], [1.052, 9.361, 5.683], [8.919, 8.556, 10.725], [5.94, 5.489, 1.659], [3.188, 9.616, 0.53]], "Y": [[7.075, 0.99, 0.524], [9.285, 10.449, 7.167]], "Zr": [[0.917, 7.483, 4.801], [6.405, 2.386, 8.342], [2.07, 8.577, 7.539], [3.884, 8.41, 3.861], [0.461, 4.92, 0.274], [1.175, 1.411, 8.708]]}}, "structure_relaxed_by_dft": {"cubic_cell_side_angstrom": 10.762, "positions_angstrom": {"Hf": [[6.968, 3.499, 3.556], [9.237, 0.548, 3.517], [3.798, 2.277, 0.491], [7.598, 5.386, 6.325], [6.034, 10.047, 7.123], [9.375, 8.011, 1.867], [10.742, 9.234, 9.916], [8.113, 7.451, 8.957], [4.312, 10.294, 9.909], [2.289, 3.844, 3.861], [5.955, 7.666, 0.835], [1.471, 5.046, 7.383], [9.344, 3.69, 8.766], [3.986, 5.37, 1.606], [1.44, 0.54, 4.886], [3.499, 2.404, 6.637], [0.259, 1.709, 1.185], [2.214, 7.998, 1.025], [4.41, 5.869, 5.734], [9.732, 2.748, 5.821], [7.195, 8.397, 4.323], [7.353, 4.506, 0.507], [4.545, 0.765, 3.425], [10.016, 5.136, 3.276], [4.721, 5.313, 8.986]], "O": [[6.022, 9.546, 0.065], [6.686, 8.482, 8.157], [4.506, 6.734, 10.432], [0.397, 0.636, 3.038], [7.336, 0.396, 8.096], [3.605, 5.545, 3.688], [4.009, 9.432, 8.074], [3.584, 3.468, 2.257], [3.048, 10.262, 4.122], [0.9, 6.979, 6.834], [0.982, 5.386, 4.401], [0.369, 8.84, 1.167], [5.829, 5.918, 7.257], [10.203, 6.223, 1.489], [3.298, 6.048, 7.684], [0.718, 2.726, 4.823], [7.211, 6.539, 10.513], [8.0, 7.172, 5.637], [0.485, 3.732, 2.17], [9.929, 7.157, 3.761], [4.872, 0.853, 1.495], [5.543, 9.745, 3.675], [2.996, 4.267, 5.794], [2.951, 1.096, 9.684], [8.542, 5.672, 8.129], [10.444, 4.203, 7.028], [0.752, 5.381, 9.167], [8.029, 2.421, 9.788], [0.863, 10.109, 8.211], [6.543, 2.891, 1.531], [8.782, 9.436, 3.3], [8.4, 2.208, 4.267], [2.087, 3.147, 7.981], [2.088, 0.95, 6.768], [10.041, 1.788, 7.757], [6.097, 4.711, 4.961], [2.168, 1.585, 1.347], [10.091, 0.642, 5.411], [5.452, 7.44, 4.815], [0.313, 2.923, 10.178], [0.089, 0.416, 10.366], [7.918, 3.294, 7.128], [7.452, 9.91, 5.716], [8.891, 4.533, 4.896], [5.392, 1.4, 9.864], [8.365, 4.454, 2.351], [6.368, 4.214, 9.496], [4.205, 7.572, 1.997], [3.117, 1.974, 4.538], [2.096, 5.969, 1.009], [4.742, 3.52, 7.765], [7.344, 7.69, 2.346], [5.084, 1.106, 6.944], [3.057, 7.609, 5.602], [5.844, 1.972, 4.128], [9.233, 4.695, 10.512], [1.628, 8.088, 9.615], [9.0, 1.176, 1.636], [1.934, 8.011, 3.118], [9.604, 8.626, 8.293], [3.827, 4.169, 10.527], [1.02, 9.35, 5.679], [8.912, 8.498, 10.69], [5.946, 5.476, 1.677], [3.2, 9.589, 0.528]], "Y": [[7.078, 0.988, 0.506], [9.261, 10.42, 7.16]], "Zr": [[0.898, 7.477, 4.793], [6.392, 2.396, 8.312], [2.083, 8.534, 7.537], [3.875, 8.39, 3.863], [0.478, 4.897, 0.273], [1.175, 1.402, 8.704]]}}, "run_times": ["melt and quench on the learned potential PET-MAD-S 1.6 (with VASP's single points, to correct its pressure), 6 runs (98 to 101 atoms): 7,113 to 10,944 s each on 4 vCPUs (AMD EPYC).", "r²SCAN+rVV10 relaxation in VASP, 6 runs (98 to 101 atoms): 267 to 967 s each on 16 vCPUs (AMD EPYC, Intel Xeon).", "r²SCAN response to a field in VASP, 4 runs (98 to 101 atoms): 1,740 to 2,267 s each on 16 vCPUs (AMD EPYC).", "r²SCAN+rVV10 force constants in VASP, 4 runs (98 to 101 atoms): 597 to 868 s each on 16 vCPUs (AMD EPYC, Intel Xeon).", "r²SCAN+rVV10 elastic constants in VASP, 6 runs (98 to 101 atoms): 770 to 1,381 s each on 16 vCPUs (AMD EPYC, Intel Xeon).", "HSE06 levels in VASP, 4 runs (98 to 101 atoms): 285 to 356 s each on 16 vCPUs (AMD EPYC).", "r²SCAN optical spectrum in VASP, 4 runs (98 to 101 atoms): 641 to 867 s each on 16 vCPUs (AMD EPYC, Intel Xeon)."]}